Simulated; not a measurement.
{"formula": "YbBi2S4", "space_group": "Pnma", "property": "refractive index and optical absorption", "method": {"name": "r²SCAN with spin–orbit coupling, by independent particles, with the shift that would give HSE06's gap without the coupling, and without excitons, local fields or phonons", "program": "dft"}, "notes": ["Optical spectrum by independent particles, in the DFT code with r²SCAN and spin–orbit coupling, on the structure that r²SCAN relaxed, without excitons, local fields or phonons. Each transition is smeared by 0.1 eV, which limits how well an onset is placed.", "The remaining notes are on the crystal's structure and ground state.", "r²SCAN binds trivalent Yb too weakly, by about 0.6 eV for each Yb atom beyond its usual error, and divalent YbCl₂ by 0.4, in our tests against measurement.", "r²SCAN puts ytterbium's filled 4f states too high, so the real gap may be much wider than r²SCAN's.", "With spin–orbit coupling a gap in r²SCAN is usually too narrow, so it needn't be nearer the real one than the gap without."], "caution": "Some of these results are doubtful; see the notes after them.", "values": {"refractive_index_at_589_nm": null, "onset_of_direct_absorption_at_1_per_μm_eV": null}, "structure": {"cell": {"a": 11.772, "b": 3.96, "c": 14.359}, "sites": [["Yb", "4c", 0.2355, 0.25, 0.1477], ["Bi", "4c", 0.3866, 0.25, 0.4057], ["Bi", "4c", 0.437, 0.25, 0.8914], ["S", "4c", 0.1826, 0.25, 0.5166], ["S", "4c", 0.2504, 0.25, 0.7919], ["S", "4c", 0.4411, 0.25, 0.5922], ["S", "4c", 0.4694, 0.25, 0.2068]], "relaxed_in": "r²SCAN", "starting_structure": "a calculated one from the Materials Project"}, "ground_state": {"method": "r²SCAN", "program": "dft", "energy_above_hull_meV_per_atom": 58, "magnetic_order": "none"}, "notes_on_the_results": {"notes": ["Since the unshifted direct gap with the coupling is so narrow, none of the figures in these notes is given as a value.", "Every transition is moved up by 1.02 eV, which without the coupling would make the least direct gap 1.18 eV, as in HSE06. The coupling narrows r²SCAN's least direct gap by 0.13 eV, to 0.03 eV, which the shift makes 1.05 eV. It narrows r²SCAN's band gap by 0.15 eV, and the same change turns the 1.12 eV in HSE06 into 0.97 eV.", "Averaged over polarisations, absorption reaches 1 per μm (10⁴ cm⁻¹) at 1.05 eV, which is 0.07 eV above the band gap of 0.97 eV, and 10 per μm at 1.05 eV. At 589 nm (2.10 eV) it is 17 per μm.", "Up to 8 eV, the mean ε₂, smoothed by 0.1 eV, has peaks of 65 at 1.2 eV and 13 at 4.0 eV.", "With the ions held, the mean permittivity is 24.43 in the static limit, for a long-wave index of 4.94 and a birefringence of 0.559. At 589 nm the mean refractive index is 2.17 (2.17 along a, 2.26 along b and 2.10 along c), with a birefringence of 0.159. That photon's energy lies above the direct gap, so the index there is the real part of a complex one, and can change fast with the wavelength. The mean index rises by 1.2571 from 656 to 486 nm, for an Abbe number of 0.9, which doesn't count, since the crystal absorbs at or near those wavelengths.", "Sunlight (AM1.5G) offers 49.8 mA/cm² above the band gap of 0.97 eV, of which a film 500 nm thick on a mirror, with no reflection at its front, absorbs 45.8 by direct transitions. With only the radiative loss of a perfect absorber with that gap, the film's efficiency would be 28.8%.", "Without the coupling, by the same functional and shift, absorption would reach 1 per μm at 1.18 eV, which is 0.06 eV above its band gap of 1.12 eV; at 589 nm the absorption would be 18 per μm and the index 2.80; the film's efficiency would be 31.2%.", "The shift exceeds the unshifted direct gap with the coupling, so the strength of the absorption near the edge is uncertain. With the coupling the unshifted direct gap is under 0.15 eV. In this sum one k-point at so narrow a gap stands for its whole cell of the mesh, or is missed, so the absorption near the edge and the permittivity can be out several times over. r²SCAN misplaces the f levels of Yb, so the transitions from or to them are unreliable.", "The remaining notes are on the crystal's structure and ground state.", "Spin–orbit coupling takes the ground state's density of states at the Fermi level from 0.00 to 2.72 per eV per atom."], "on_the_method": {"known_error": "Our tests don't cover a spectrum that fails its checks."}}, "run_times": {"this_property": ["r²SCAN single point (28 atoms, 12 k-points): 20 s on 4 vCPUs (AMD EPYC).", "HSE06 single point with band energies (28 atoms, 24 k-points, bands at 9 k-points): 10 min on 32 vCPUs (AMD EPYC).", "r²SCAN+SOC single point with band energies (28 atoms, 24 k-points, with a search for the band edges over many further k-points): 43 s on 16 vCPUs (AMD EPYC).", "r²SCAN+SOC ground state and band symmetries (28 atoms, 64 k-points): 16 min on 16 vCPUs (AMD EPYC).", "r²SCAN+SOC single point with independent-particle optics (28 atoms, 48 k-points, 384-point k-mesh for the optics, 286 empty bands): 1.7 h on 32 vCPUs (AMD EPYC).", "r²SCAN single point with independent-particle optics, 2 runs (28 atoms, 299 bands): 59 s (60 k-points, 30-point k-mesh for the optics, k·p interpolation between the k-points) and 2.6 min (48 k-points, 384-point k-mesh for the optics) on 16 vCPUs (AMD EPYC).", "Together these used 67 vCPU-hours."]}}